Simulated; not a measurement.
{"formula": "ScNi4Cu8", "space_group": "I4/mmm", "property": "electric field gradients and quadrupole couplings", "method": {"name": "r²SCAN", "program": "our DFT code", "known_error": "In our tests on 74 crystals, 83 quadrupole couplings of various elements lay typically 10% from the measured ones, and within 25% four times in five, though small ones can be far off."}, "notes": ["The gradients are for atoms at rest. Vzz is the tensor's principal value of largest size. A coupling is the size of eQVzz/h, for the isotope's tabulated quadrupole moment Q (Stone, IAEA, INDC(NDS)-0833, 2021). A site's number counts its element's sites in the structure's order.", "The gradient at Ni is less sure than the known error says. In our repeats of gradients over 0.3 × 10²¹ V/m² that passed our other checks, our DFT code's and VASP's sizes differed by over a quarter at 17 of 48 sites of Ni and 12 of 44 of Ir, against 4% of all others."], "caution": "Some of these results are doubtful; see the notes after them.", "values": {"sites": {"Sc": {"Vzz_1e21_V_per_m2": 0.49, "asymmetry": 0.0, "isotope": "45Sc", "quadrupole_coupling_size_MHz": 2.63, "highest_NQR_line_MHz": 0.563}, "Ni": {"Vzz_1e21_V_per_m2": -2.52, "asymmetry": 0.75, "isotope": "61Ni", "quadrupole_coupling_size_MHz": 9.86, "highest_NQR_line_MHz": 5.38}, "Cu1": {"Vzz_1e21_V_per_m2": -2.58, "asymmetry": 0.99, "isotope": "63Cu", "quadrupole_coupling_size_MHz": 13.7, "highest_NQR_line_MHz": 7.89}, "Cu2": {"Vzz_1e21_V_per_m2": -4.03, "asymmetry": 0.1, "Vzz_axis": "at right angles to c", "isotope": "63Cu", "quadrupole_coupling_size_MHz": 21.4, "highest_NQR_line_MHz": 10.7}}}, "structure": {"cell": {"a": 8.166, "c": 4.72}, "sites": [["Sc", "2a", 0, 0, 0], ["Ni", "8f", 0.25, 0.25, 0.25], ["Cu", "8i", 0.3493, 0, 0], ["Cu", "8j", 0.2821, 0.5, 0]], "relaxed_in": "r²SCAN", "starting_structure": "a calculated one from the Alexandria database"}, "ground_state": {"method": "r²SCAN", "program": "our DFT code", "energy_above_hull_meV_per_atom": 68, "magnetic_order": "none"}, "notes_on_the_results": {"notes": ["By Löwdin's projections, Cu1's d orbitals hold 9.77 electrons, and dxy + dx²−y² − (dxz + dyz)/2 − dz² is +0.02, with z along the axis of Vzz; Cu2's d orbitals hold 9.75 electrons, and dxy + dx²−y² − (dxz + dyz)/2 − dz² is +0.03, with z along the axis of Vzz. These counts move charge from anions to cations, so they compare only between sites with like neighbours, and to about 0.03 electron. A positive imbalance makes Vzz more positive, but uneven p orbitals, which aren't counted, often outweigh it.", "At Sc and Ni, a coarser mesh of k-points may change the gradient by up to a quarter, or by 0.04 × 10²¹ V/m² where it is small.", "Where the asymmetry is near 1, Vzz's sign and axis say little."]}, "run_times": {"this_property": ["Our DFT code, r²SCAN single point with electric field gradients (13 atoms, 1,215 k-points): 12 s on 16 vCPUs (AMD EPYC).", "Our DFT code, r²SCAN single point with electric field gradients (13 atoms, 648 k-points): 45 s on 4 vCPUs (Intel Xeon).", "Our DFT code, r²SCAN single point (13 atoms, 648 k-points): 91 s on 4 vCPUs (Intel Xeon).", "Together these used 12 vCPU-minutes."]}}